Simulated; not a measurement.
{"formula": "Cs2TbYS4", "space_group": "P-3m1", "property": "effective masses", "method": {"name": "r²SCAN+rVV10 without spin–orbit coupling or phonons, as the bare bands' conductivity masses, averaged over each edge's carriers at 300 K", "program": "Our DFT code and BoltzTraP2 26.3.1", "known_error": "We have no test with 4f electrons in the core, and in our tests against HSE06 with spin–orbit coupling, r²SCAN's mean masses were 8% off for the electrons of 12 semiconductors and 13% off for the holes of nine, which were mostly too light."}, "notes": ["A carrier's mass is the harmonic mean over directions.", "The distance to the next band is the least at one k-point, among the states within 0.1 eV of the edge.", "Real 4f levels, which are left out, can lie within the gap, and then take the place of a band edge.", "Spin–orbit coupling splits a degenerate valence top, and can make the holes' density-of-states mass lighter.", "The remaining notes are on the crystal's structure and ground state.", "Tb is calculated as trivalent, with its 4f electrons held in the core, so their moment and levels are left out. Its PAW file is pslibrary's, regenerated with an added f projector that was set by agreement with VASP.", "The gap in r²SCAN+rVV10 is usually too narrow, but the 4f levels that are left out, above all Pr's and Tb's, can really lie inside a wide gap, and make the real one narrower still."], "structure": {"cell": {"a": 4.066, "c": 16.018}, "sites": [["Cs", "2d", "1/3", "2/3", 0.2503], ["Tb", "1a", 0, 0, 0], ["Y", "1b", 0, 0, 0.5], ["S", "2d", "1/3", "2/3", 0.5916], ["S", "2d", "1/3", "2/3", 0.9078]], "relaxed_in": "r²SCAN+rVV10", "starting_structure": "a calculated one from the Open Quantum Materials Database"}, "values": {"electron_mass_mₑ": 0.5, "electron_masses_by_direction_mₑ": {"in the ab plane": 0.48, "along c": 0.56}, "electron_density_of_states_mass_mₑ": 1.2, "effective_density_of_conduction_states_at_300_K_per_cm3": 3.2e+19, "conduction_bottom_at": "M", "distance_to_the_next_conduction_band_eV": 0.32, "hole_mass_mₑ": 1.3, "hole_masses_by_direction_mₑ": {"in the ab plane": 0.92, "along c": 11}, "hole_density_of_states_mass_mₑ": 3.2, "effective_density_of_valence_states_at_300_K_per_cm3": 1.4e+20, "valence_top_at": "Γ", "distance_to_the_next_valence_band_eV": 0.0}, "ground_state": {"method": "r²SCAN+rVV10", "program": "our DFT code", "energy_above_hull_meV_per_atom": 0, "magnetic_order_without_4f_moments": "none"}, "notes_on_the_results": {"notes": ["Two bands meet at the valence top, to within 5 meV."]}, "run_times": {"this_property": ["Our DFT code, r²SCAN+rVV10 single point with band energies, 3 runs (8 atoms, 72 k-points): from 5 s (bands at 1 k-point) to 9 s (bands at 18 k-points) on 4 vCPUs, summing to 22 s.", "Our DFT code, r²SCAN+rVV10 single point with band energies, 4 runs (8 atoms, 72 k-points): from 6 s (bands at 167 k-points) to 13 s (bands at 320 k-points) on 16 vCPUs (Intel Xeon), summing to 36 s.", "BoltzTraP2, band interpolation and Boltzmann transport (8 atoms, 8 bands, 429 irreducible k-points): 27 s on 4 vCPUs (AMD EPYC).", "Together these used 13 vCPU-minutes."]}}